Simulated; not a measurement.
{"formula": "Sr5(AsO4)3F", "space_group": "P6_3/m", "property": "Seebeck coefficient against doping and temperature", "of": {"carriers": "holes"}, "method": {"name": "Boltzmann equation at a constant relaxation time, on r²SCAN's bands with spin–orbit coupling", "program": "The DFT code and BoltzTraP2 26.3.1", "known_error": "In our only tests with gaps over 1 eV in r²SCAN, on three oxides and TiCoSb, whose gaps reach 2.2 eV, it fell short of all 14 measured coefficients, typically by a third. Our checks add no k-points between the lines that a note describes, so a value can occasionally be off by several times what they show, above all where many bands cross near an edge, as in a supercell."}, "notes": ["Each mass is that of one parabolic band with as many holes and the same conductivity or Seebeck coefficient.", "The values without an axis are for grains of all orientations side by side.", "While one sign of carrier conducts, the coefficient depends on how the relaxation time changes with energy, and not on its length. The second set of values has scattering in proportion to the density of states, which in doped crystals missed measurements by more, nearly always falling short, and sometimes had the wrong sign.", "Doping only moves the Fermi level in the static crystal's bands, which is crude at 10²¹ per cm³. Phonon drag and polarons are left out, and whether the crystal can be so doped or so heated isn't calculated.", "The remaining notes are on the crystal's structure and ground state.", "The gap in r²SCAN is typically 20 to 30% too narrow, by our tests."], "caution": "Some of these results are doubtful; see the notes after them.", "values": {"net_doping_per_cm3": [1e+18, 1e+19, 1e+20, 1e+21], "seebeck_coefficient_microvolt_per_K": {"300 K": [741, 543, 345, 155], "600 K": [813, 615, 417, 221], "900 K": [849, 650, 452, 254]}, "seebeck_coefficient_with_scattering_by_density_of_states_microvolt_per_K": {"300 K": [715, 517, 319, 130], "600 K": [799, 601, 403, 209], "900 K": [836, 638, 440, 242]}, "seebeck_coefficient_by_axis_microvolt_per_K": {"a": {"300 K": [739, 541, 344, 161], "600 K": [822, 624, 426, 231], "900 K": [864, 666, 467, 270]}, "c": {"300 K": [743, 544, 346, 152], "600 K": [807, 608, 410, 213], "900 K": [837, 638, 440, 241]}}, "conductivity_over_relaxation_time_1e18_per_ohm_m_s": {"300 K": [0.002, 0.02, 0.2, 1.7], "600 K": [0.0012, 0.012, 0.12, 1.1], "900 K": [0.00089, 0.0089, 0.088, 0.84]}, "conductivity_over_relaxation_time_by_axis_1e18_per_ohm_m_s": {"a": {"300 K": [0.0012, 0.012, 0.12, 0.97], "600 K": [0.00076, 0.0076, 0.075, 0.7], "900 K": [0.00059, 0.0058, 0.058, 0.56]}, "c": {"300 K": [0.0037, 0.036, 0.36, 3.0], "600 K": [0.0021, 0.021, 0.21, 1.9], "900 K": [0.0015, 0.015, 0.15, 1.4]}}, "fermi_level_below_the_valence_band_top_eV": {"300 K": [-0.18, -0.12, -0.06, 0.01], "600 K": [-0.41, -0.29, -0.17, -0.04], "900 K": [-0.65, -0.47, -0.29, -0.11]}, "conductivity_mass_in_electron_masses": {"300 K": [14, 14, 14, 17], "600 K": [23, 23, 23, 25], "900 K": [32, 32, 32, 34]}, "seebeck_mass_in_electron_masses": {"300 K": [6.8, 6.8, 6.8, 6.4], "600 K": [5.9, 5.9, 5.9, 5.7], "900 K": [5.2, 5.2, 5.2, 5.0]}, "highest_power_factor_over_relaxation_time_1e10_W_per_m_K2_s": {"300 K": 4.1, "600 K": 5.4, "900 K": 5.4}, "doping_at_that_power_factor_per_cm3": {"300 K": 7e+20, "600 K": 1e+21, "900 K": 1e+21}, "seebeck_coefficient_at_that_power_factor_microvolt_per_K": {"300 K": 185, "600 K": 221, "900 K": 254}, "gap_of_these_bands_eV": 4.95}, "structure": {"cell": {"a": 10, "c": 7.423}, "sites": [["Sr", "4f", "1/3", "2/3", 0.0008], ["Sr", "6h", 0.0104, 0.25, 0.25], ["As", "6h", 0.3997, 0.3684, 0.25], ["O", "6h", 0.1624, 0.6776, 0.25], ["O", "6h", 0.5299, 0.1251, 0.25], ["O", "12i", 0.0914, 0.3433, 0.5675], ["F", "2a", 0, 0, 0.25]], "relaxed_in": "r²SCAN", "starting_structure": "a measured one from the Crystallography Open Database"}, "ground_state": {"method": "r²SCAN", "program": "dft", "energy_above_hull_meV_per_atom": 0, "magnetic_order": "none"}, "notes_on_the_results": {"notes": ["The holes are so heavy that they may hop rather than move in bands, which the calculation assumes.", "The bands have a gap of 4.95 eV, against a gap of 4.95 eV without spin–orbit coupling.", "Within 0.3 eV of their top, the valence bands have maxima at a point near k = (0.15, 0.15, 0) (one valley), at Γ (one valley, 0.04 eV lower), at M (one valley, 0.04 eV lower), at K (one valley, 0.17 eV lower) and further off at other points. Here k is in the reciprocal axes of the conventional cell. Valleys with a barrier of under 15 meV between them count as one. Where two bands cross, the interpolation can make the crossing look like a valley.", "The sums count the calculated bands' states within 1.2 eV of the band edges, with BoltzTraP2's limit on the Fermi function's argument (fd._FD_XMAX) set to 60. For the second set, our script finds the mean squared velocity at each energy in bins of 0.005 meV, on up to eight randomly shifted k-meshes.", "BoltzTraP2 interpolated the bands from 125 k-points that symmetry leaves distinct, and misses further points near the edges by about 1 meV. The crystal's lattice planes lie up to 8.7 Å apart, so each k-point near a band edge was put on a line of 16 across the zone, at right angles to those planes. As a check, the sums were repeated with lines of half as many, with other random shifts. That changes the given tables of Seebeck coefficients and conductivities by 2% or less, with a coefficient's size taken as at least 86 μV/K and at most 500.", "The highest power factor is sought among the dopings of 10¹⁷ to 10²¹ per cm³ that give the coefficient the carriers' own sign, and leave the Fermi level within 0.5 eV of the gap. At 600 and 900 K it is still rising at one of those limits."]}, "run_times": {"this_property": ["r²SCAN+SOC single point with band energies, 3 runs (42 atoms, 3×3×3 k-mesh): from 31 s (bands at 6 k-points) to 2.4 min (bands at 39 k-points) on 16 vCPUs (Intel Xeon), summing to 3.8 min.", "r²SCAN+SOC single point with band energies (42 atoms, 3×3×3 k-mesh, bands at 98 k-points): 6.5 min on 16 vCPUs (Intel Xeon).", "BoltzTraP2, band interpolation and Boltzmann transport, 2 runs (42 atoms, 32 bands): 28 s (125 irreducible k-points) and 31 s (73 irreducible k-points) on 4 vCPUs (AMD EPYC).", "BoltzTraP2, band interpolation and search for valleys (42 atoms, 32 bands, 33 irreducible k-points): 2 s on 4 vCPUs (AMD EPYC).", "Together these used 2.8 vCPU-hours."]}}